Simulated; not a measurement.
{"formula": "Y2MoO6", "space_group": "C2/c", "property": "vacancy", "of": {"defect": "Y vacancy", "site": ["Y", "4e", 0, 0.6359, 0.25], "charge": 0}, "method": {"name": "r²SCAN supercell, relaxed in a fixed cell", "program": "dft", "known_error": "In 25 pure metals the vacancy's energy was 0.3 eV from the measured one on average and up to 1.1 eV off, and five vacancies other than O's in compounds with a gap were 0.2 to 1.1 eV too low; no alloy or metallic compound was checked, and of magnetic compounds only two oxides, whose O vacancies were 0.3 and 0.9 eV too high."}, "notes": ["It is in a supercell of 108 atoms that repeats every 11.0 Å.", "In the compound the chemical potential of Y is at most its element's, and wherever it is lower, the vacancy costs less by as much.", "Only the neutral defect was calculated, though in a crystal with a gap a charged one may cost less.", "An element's sites are numbered in the order in which the structure lists them.", "The remaining notes are on the crystal's structure and ground state.", "The gap in r²SCAN is typically 20 to 30% too narrow, by our tests."], "structure": {"cell": {"a": 16.382, "b": 11.033, "c": 5.353, "beta": 108.42}, "sites": [["Y", "4e", 0, 0.1076, 0.25], ["Y", "4e", 0, 0.6359, 0.25], ["Y", "8f", 0.1679, 0.1162, 0.8788], ["Mo", "8f", 0.1544, 0.3594, 0.4398], ["O", "8f", 0.0722, 0.2356, 0.5835], ["O", "8f", 0.08, 0.4683, 0.4872], ["O", "8f", 0.0917, 0.0187, 0.0784], ["O", "8f", 0.1061, 0.2799, 0.1339], ["O", "8f", 0.2279, 0.2963, 0.7411], ["O", "8f", 0.2354, 0.448, 0.3642]], "relaxed_in": "r²SCAN", "starting_structure": "a measured one from the Crystallography Open Database"}, "values": {"formation_energy_with_its_atom_put_in_its_element_eV": 11.58, "the_same_with_no_atom_moved_eV": 15.04, "element_as": "hcp Y (space group P6_3/mmc, ferromagnetic in r²SCAN, unlike the real metal; the moments lower that metal by about 40 meV per Y atom)", "change_of_net_moment_muB": 1.0}, "ground_state": {"method": "r²SCAN", "program": "dft", "energy_above_hull_meV_per_atom": 0, "magnetic_order": "none"}, "notes_on_the_results": {"notes": ["Of the sites that DFT relaxed, the cheapest is Y2. In the unrelaxed cell, electrons or holes crowd the bands, for which our own rough estimate has taken 0.36 eV off. Without such corrections, relaxing gains 3.82 eV.", "Relaxing moves the nearest atoms: 8 O by between 0.30 Å inwards and 0.35 Å outwards. That counts only the distance from the site, and the whole move is up to 1.10 Å. The distances that shorten by 0.4 Å or more, to under 3.6 Å, are 1 O–O from 3.38 to 1.32 Å, 2 O–Y from 4.21 to 3.29 Å, 2 O–Y from 4.33 to 3.38 Å, 2 O–Y from 4.15 to 3.49 Å, 4 O–O from 3.50 to 2.96 Å and 2 O–O from 4.63 to 3.51 Å.", "The crystal's gap in r²SCAN is 2.39 eV, and the vacancy leaves 1.0 empty states in it, about 1.7 eV above the valence band. Its filled levels lie up to about 0.2 eV above the valence band.", "A learned potential (PET-OMat) gave DFT its first guess. It also pushed the atoms around this vacancy to look for other minima, and found four low ones, of which DFT took the lowest. That led DFT to the form that counts. Such a search can miss a still lower one. Four further starting structures for DFT, on one of the sites, had a new bond between two of the vacancy's anions. Those gave no clearly lower form. Also relaxed: Y2 from its first guess, 1.41 eV higher (its largest move is O's 0.39 Å); Y2 from a starting structure with bonded anions, 1.67 eV higher (its largest move is O's 1.52 Å and its shortest new contact is O–O at 1.31 Å); Y2 from a starting structure with bonded anions, 2.31 eV higher (its largest move is O's 1.09 Å and its shortest new contact is O–O at 1.45 Å); Y2 from a starting structure with bonded anions, 2.98 eV higher; Y2 from a starting structure with bonded anions, 3.10 eV higher. Further sites were relaxed only with that potential, which puts Y1 higher, though it can misrank them, but can't rule out Y3."]}, "run_times": {"this_property": ["The learned potential PET-OMat, relaxations of a supercell with a vacancy (107 atoms, 3 defect positions): 2.2 min on 16 vCPUs (Intel Xeon).", "r²SCAN relaxation in a fixed cell, 13 runs (4 k-points): from 40 s (108 atoms, 6 steps) to 2.3 min (107 atoms, 23 steps) on 16 vCPUs (AMD EPYC), summing to 19 min.", "r²SCAN single point, 17 runs: from 12 s (36 atoms, 48 k-points) to 1.9 min (107 atoms, 16 k-points, spin-polarised) on 16 vCPUs, summing to 17 min.", "r²SCAN single point (36 atoms, 12 k-points): 25 s on 4 vCPUs (Intel Xeon Platinum 8175M).", "Together these used 10 vCPU-hours.", "Its runs, timed or not, include those on the perfect crystal, but not any shared ones behind its element's energy."]}}